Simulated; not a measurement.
{"formula": "GdCd4O(BO3)3", "space_group": "Cm", "property": "formation and cohesive energy", "units": {"formation energy": "eV per atom", "cohesive energy": "eV per atom"}, "notes": ["The measured volume is a single paper's, mostly at room temperature, and other papers' can differ from it by 1 or 2%.", "These energies are for 0 K, without zero-point motion, and without spin–orbit coupling unless their method names it.", "The starting structure is a measured one from the Crystallography Open Database, with 18 atoms in the primitive cell.", "Each ground state has the lowest of a few collinear magnetic orders, which needn't be the real crystal's.", "A method without structure_from relaxed the crystal itself. Its time sums all of its runs on this crystal, with any search of magnetic orders. A method with structure_from starts from that ground state, whose runs its time leaves out, and so does one with relaxed_again_from, which then relaxes the crystal by its own method. Runs on elements and free atoms, which many crystals share, are mostly left out too. Machines differ, so like runs' times can differ severalfold. K-points are counted before symmetry."], "calculated": {"the local density approximation": [{"method": "LDA", "program": "our DFT code", "notes": ["Its PAW files were made for PBE, and in tests two programs' LDA formation energies typically differed by 0.01 eV per atom, and by 0.02 in oxides."], "values": {"formation energy": -2.26}, "volume_above_measured_percent": -4.7, "magnetic_order": "antiferromagnetic", "vCPU_hours": 1.8, "longest_run": "Our DFT code, LDA single point with band energies (36 atoms, 96 k-points, bands at 104 k-points, spin-polarised): 2.4 min on 16 vCPUs (Intel Xeon)", "notes_on_the_results": {"notes": ["Its formation energy is from hcp Gd (space group P6_3/mmc, antiferromagnetic in LDA, unlike the real metal), hcp Cd (space group P6_3/mmc), α-rhombohedral B (space group R-3m) and O₂ molecules."]}}], "GGAs": [{"method": "BLYP", "program": "our DFT code", "values": {"formation energy": -2.097}, "volume_above_measured_percent": 7.4, "magnetic_order": "antiferromagnetic", "vCPU_hours": 2.2, "longest_run": "Our DFT code, BLYP single point with band energies (36 atoms, 96 k-points, bands at 106 k-points, spin-polarised): 1.8 min on 16 vCPUs (AMD EPYC)", "notes_on_the_results": {"notes": ["Its formation energy is from hcp Gd (space group P6_3/mmc, antiferromagnetic in BLYP, unlike the real metal), hcp Cd (space group P6_3/mmc), α-rhombohedral B (space group R-3m) and O₂ molecules."]}}, {"method": "PBE", "program": "VASP 6.6.1", "values": {"formation energy": -2.0}, "volume_above_measured_percent": 3.3, "magnetic_order": "ferromagnetic, undecided", "notes_on_the_results": {"notes": ["Its formation energy is from hcp Gd (space group P6_3/mmc, antiferromagnetic in PBE, unlike the real metal), hcp Cd (space group P6_3/mmc), α-rhombohedral B (space group R-3m) and O₂ molecules."]}}, {"method": "PBE", "program": "our DFT code", "values": {"formation energy": -1.997}, "volume_above_measured_percent": 3.4, "magnetic_order": "antiferromagnetic", "vCPU_hours": 1.7, "longest_run": "Our DFT code, PBE single point with band energies (36 atoms, 96 k-points, bands at 106 k-points, spin-polarised): 2.3 min on 16 vCPUs (AMD EPYC)", "notes_on_the_results": {"notes": ["Its formation energy is from hcp Gd (space group P6_3/mmc, antiferromagnetic in PBE, unlike the real metal), hcp Cd (space group P6_3/mmc), α-rhombohedral B (space group R-3m) and O₂ molecules."]}}, {"method": "PBEsol", "program": "our DFT code", "values": {"formation energy": -2.046}, "volume_above_measured_percent": -1.2, "magnetic_order": "antiferromagnetic", "vCPU_hours": 2.2, "longest_run": "Our DFT code, PBEsol single point with band energies (36 atoms, 96 k-points, bands at 116 k-points, spin-polarised): 2.4 min on 16 vCPUs (AMD EPYC)", "notes_on_the_results": {"notes": ["Its formation energy is from hcp Gd (space group P6_3/mmc, antiferromagnetic in PBEsol, unlike the real metal), hcp Cd (space group P6_3/mmc), α-rhombohedral B (space group R-3m) and O₂ molecules."]}}, {"method": "PBEsol", "program": "VASP 6.6.1", "values": {"formation energy": -2.05}, "volume_above_measured_percent": -1.2, "magnetic_order": "ferromagnetic, undecided", "notes_on_the_results": {"notes": ["Its formation energy is from hcp Gd (space group P6_3/mmc, antiferromagnetic in PBEsol, unlike the real metal), hcp Cd (space group P6_3/mmc), α-rhombohedral B (space group R-3m) and O₂ molecules."]}}, {"method": "revPBE", "program": "our DFT code", "values": {"formation energy": -1.879}, "volume_above_measured_percent": 6.4, "magnetic_order": "antiferromagnetic", "vCPU_hours": 2.2, "longest_run": "Our DFT code, revPBE single point with band energies (36 atoms, 96 k-points, bands at 106 k-points, spin-polarised): 3.6 min on 16 vCPUs (Intel Xeon)"}, {"method": "RPBE", "program": "our DFT code", "values": {"formation energy": -1.875}, "volume_above_measured_percent": 7.7, "magnetic_order": "antiferromagnetic", "vCPU_hours": 2.5, "longest_run": "Our DFT code, RPBE single point with band energies (36 atoms, 96 k-points, bands at 44 k-points, spin-polarised): 2.7 min on 16 vCPUs (AMD EPYC)"}], "GGAs with dispersion forces": [{"method": "BEEF-vdW", "program": "VASP 6.6.1", "values": {"formation energy": -2.036}, "volume_above_measured_percent": 4.7, "magnetic_order": "ferromagnetic, undecided", "notes_on_the_results": {"notes": ["Its formation energy is from hcp Gd (space group P6_3/mmc, antiferromagnetic in BEEF-vdW, unlike the real metal), hcp Cd (space group P6_3/mmc), α-rhombohedral B (space group R-3m) and O₂ molecules."]}}, {"method": "optB86b-vdW", "program": "VASP 6.6.1", "values": {"formation energy": -2.139}, "volume_above_measured_percent": 0.4, "magnetic_order": "ferromagnetic, undecided", "notes_on_the_results": {"notes": ["Its formation energy is from hcp Gd (space group P6_3/mmc, antiferromagnetic in optB86b-vdW, unlike the real metal), hcp Cd (space group P6_3/mmc), α-rhombohedral B (space group R-3m) and O₂ molecules."]}}, {"method": "optB88-vdW", "program": "VASP 6.6.1", "values": {"formation energy": -2.213}, "volume_above_measured_percent": 1.4, "magnetic_order": "ferromagnetic, undecided", "notes_on_the_results": {"notes": ["Its formation energy is from hcp Gd (space group P6_3/mmc, antiferromagnetic in optB88-vdW, unlike the real metal), hcp Cd (space group P6_3/mmc), α-rhombohedral B (space group R-3m) and O₂ molecules."]}}, {"method": "PBE+D3", "program": "our DFT code", "values": {"formation energy": -2.037}, "volume_above_measured_percent": 1.0, "magnetic_order": "antiferromagnetic", "vCPU_hours": 1.5, "longest_run": "Our DFT code, PBE+D3 single point with band energies (36 atoms, 96 k-points, bands at 116 k-points, spin-polarised): 2.3 min on 16 vCPUs (AMD EPYC)", "notes_on_the_results": {"notes": ["Its formation energy is from hcp Gd (space group P6_3/mmc, antiferromagnetic in PBE+D3, unlike the real metal), hcp Cd (space group P6_3/mmc), α-rhombohedral B (space group R-3m) and O₂ molecules."]}}, {"method": "rev-vdW-DF2", "program": "VASP 6.6.1", "values": {"formation energy": -2.131}, "volume_above_measured_percent": 0.7, "magnetic_order": "ferromagnetic, undecided", "notes_on_the_results": {"notes": ["Its formation energy is from hcp Gd (space group P6_3/mmc, antiferromagnetic in rev-vdW-DF2, unlike the real metal), hcp Cd (space group P6_3/mmc), α-rhombohedral B (space group R-3m) and O₂ molecules."]}}, {"method": "revPBE+D3", "program": "our DFT code", "values": {"formation energy": -1.96}, "volume_above_measured_percent": 1.4, "magnetic_order": "antiferromagnetic", "vCPU_hours": 1.7, "longest_run": "Our DFT code, revPBE+D3 single point with band energies (36 atoms, 96 k-points, bands at 116 k-points, spin-polarised): 2.4 min on 16 vCPUs (AMD EPYC)", "notes_on_the_results": {"notes": ["Its formation energy is from hcp Gd (space group P6_3/mmc, antiferromagnetic in revPBE+D3, unlike the real metal), hcp Cd (space group P6_3/mmc), α-rhombohedral B (space group R-3m) and O₂ molecules."]}}, {"method": "rVV10", "program": "VASP 6.6.1", "values": {"formation energy": -2.164}, "volume_above_measured_percent": 3.3, "magnetic_order": "ferromagnetic, undecided", "notes_on_the_results": {"notes": ["Its formation energy is from hcp Gd (space group P6_3/mmc, antiferromagnetic in rVV10, unlike the real metal), hcp Cd (space group P6_3/mmc), α-rhombohedral B (space group R-3m) and O₂ molecules."]}}, {"method": "vdW-DF-cx", "program": "VASP 6.6.1", "values": {"formation energy": -2.082}, "volume_above_measured_percent": -0.6, "magnetic_order": "ferromagnetic, undecided", "notes_on_the_results": {"notes": ["Its formation energy is from hcp Gd (space group P6_3/mmc, antiferromagnetic in vdW-DF-cx, unlike the real metal), hcp Cd (space group P6_3/mmc), α-rhombohedral B (space group R-3m) and O₂ molecules."]}}, {"method": "vdW-DF2", "program": "VASP 6.6.1", "values": {"formation energy": -2.244}, "volume_above_measured_percent": 8.1, "magnetic_order": "ferromagnetic, undecided", "notes_on_the_results": {"notes": ["Its formation energy is from hcp Gd (space group P6_3/mmc, antiferromagnetic in vdW-DF2, unlike the real metal), hcp Cd (space group P6_3/mmc), α-rhombohedral B (space group R-3m) and O₂ molecules."]}}, {"method": "vdW-DF3-opt2", "program": "VASP 6.6.1", "values": {"formation energy": -2.157}, "volume_above_measured_percent": 0.2, "magnetic_order": "ferromagnetic, undecided", "notes_on_the_results": {"notes": ["Its formation energy is from hcp Gd (space group P6_3/mmc, antiferromagnetic in vdW-DF3-opt2, unlike the real metal), hcp Cd (space group P6_3/mmc), α-rhombohedral B (space group R-3m) and O₂ molecules."]}}], "meta-GGAs": [{"method": "LAK", "program": "VASP 6.6.1", "values": {"formation energy": -2.291}, "volume_above_measured_percent": 3.0, "magnetic_order": "ferromagnetic, undecided"}, {"method": "r²SCAN", "program": "our DFT code", "values": {"formation energy": -2.227, "cohesive energy": 5.3}, "volume_above_measured_percent": -0.1, "magnetic_order": "antiferromagnetic", "vCPU_hours": 1.8, "longest_run": "Our DFT code, r²SCAN single point with band energies (36 atoms, 96 k-points, bands at 80 k-points, spin-polarised): 65 s on 16 vCPUs (AMD EPYC)"}, {"method": "r²SCAN", "program": "VASP 6.6.1", "values": {"formation energy": -2.225, "cohesive energy": 5.27}, "volume_above_measured_percent": -0.2, "magnetic_order": "ferromagnetic, undecided"}, {"method": "r²SCAN", "program": "ABINIT 10.8.3", "notes": ["With this program's PAW files, the formation energies of some oxides, nitrides and fluorides lay 0.04 to 0.07 eV per atom from another program's in tests."], "values": {"formation energy": -2.208}, "volume_above_measured_percent": 0.3, "magnetic_order": "ferromagnetic, undecided"}, {"method": "r²SCAN+D3", "program": "our DFT code", "values": {"formation energy": -2.248}, "volume_above_measured_percent": -1.1, "magnetic_order": "antiferromagnetic", "vCPU_hours": 1.8, "longest_run": "Our DFT code, r²SCAN+D3 single point with band energies (36 atoms, 96 k-points, bands at 80 k-points, spin-polarised): 82 s on 16 vCPUs (AMD EPYC)"}, {"method": "r²SCAN+D4", "program": "our DFT code", "values": {"formation energy": -2.262}, "volume_above_measured_percent": -1.0, "magnetic_order": "antiferromagnetic", "vCPU_hours": 1.9, "longest_run": "Our DFT code, r²SCAN+D4 single point with band energies (36 atoms, 96 k-points, bands at 80 k-points, spin-polarised): 84 s on 16 vCPUs (AMD EPYC)"}, {"method": "r²SCAN+rVV10", "program": "our DFT code", "values": {"formation energy": -2.267, "cohesive energy": 5.43}, "volume_above_measured_percent": -1.3, "magnetic_order": "antiferromagnetic", "vCPU_hours": 2.9, "longest_run": "Our DFT code, r²SCAN+rVV10 single point with band energies (36 atoms, 96 k-points, bands at 80 k-points, spin-polarised): 4.4 min on 16 vCPUs (Intel Xeon)"}], "hybrid functionals": [{"method": "B3LYP", "program": "our DFT code", "values": {"formation energy": -2.217}, "volume_above_measured_percent": 3.5, "magnetic_order": "antiferromagnetic", "vCPU_hours": 6.9, "longest_run": "Our DFT code, B3LYP single point (36 atoms, 12 k-points, spin-polarised): 5.9 min on 16 vCPUs (AMD EPYC)"}, {"method": "HSE06", "program": "our DFT code", "values": {"formation energy": -2.089}, "volume_above_measured_percent": 0.4, "magnetic_order": "antiferromagnetic", "vCPU_hours": 7.9, "longest_run": "Our DFT code, HSE06 single point (36 atoms, 12 k-points, spin-polarised): 5.0 min on 16 vCPUs (Intel Xeon)"}, {"method": "HSE06+D3", "program": "our DFT code", "values": {"formation energy": -2.117}, "volume_above_measured_percent": -2.1, "magnetic_order": "antiferromagnetic", "vCPU_hours": 6.9, "longest_run": "Our DFT code, HSE06+D3 single point (36 atoms, 12 k-points, spin-polarised): 5.2 min on 16 vCPUs (Intel Xeon)"}, {"method": "HSEsol", "program": "our DFT code", "values": {"formation energy": -2.141}, "volume_above_measured_percent": -2.7, "magnetic_order": "antiferromagnetic", "vCPU_hours": 22, "longest_run": "Our DFT code, HSEsol relaxation (36 atoms, 12 k-points, spin-polarised, 7 steps): 28 min on 16 vCPUs (Intel Xeon)"}, {"method": "PBE0", "program": "our DFT code", "values": {"formation energy": -2.099}, "volume_above_measured_percent": 0.3, "magnetic_order": "antiferromagnetic", "vCPU_hours": 7.7, "longest_run": "Our DFT code, PBE0 relaxation (36 atoms, 12 k-points, spin-polarised, 6 steps): 5.5 min on 16 vCPUs (Intel Xeon)"}, {"method": "r²SCAN0", "program": "our DFT code", "values": {"formation energy": -2.26}, "volume_above_measured_percent": -1.6, "magnetic_order": "antiferromagnetic", "vCPU_hours": 5.7, "longest_run": "Our DFT code, r²SCAN0 single point (36 atoms, 12 k-points, spin-polarised): 4.0 min on 16 vCPUs (AMD EPYC)", "notes_on_the_results": {"notes": ["Its formation energy is from hcp Gd (space group P6_3/mmc, antiferromagnetic in the lowest state that our search found in r²SCAN0, unlike the real metal), hcp Cd (space group P6_3/mmc), α-rhombohedral B (space group R-3m) and O₂ molecules."]}}, {"method": "r²SCANh", "program": "our DFT code", "values": {"formation energy": -2.24}, "volume_above_measured_percent": -0.8, "magnetic_order": "antiferromagnetic", "vCPU_hours": 6.9, "longest_run": "Our DFT code, r²SCANh single point (36 atoms, 12 k-points, spin-polarised): 4.0 min on 16 vCPUs (AMD EPYC)"}]}, "without_a_value": [{"methods": ["AM05 in VASP"], "why": "It ran, and gave no value of this that we count. Its report says: Elemental O couldn't be calculated in AM05, so there is no formation energy."}, {"methods": ["SCAN in VASP"], "why": "Our set-up doesn't run it."}, {"methods": ["revTPSS in VASP"], "why": "Our set-up doesn't run it."}, {"methods": ["MS2 in VASP"], "why": "Our set-up doesn't run it."}, {"methods": ["r²SCAN-L in VASP"], "why": "Our set-up doesn't run it."}, {"methods": ["OFR2 in VASP"], "why": "Our set-up doesn't run it."}]}